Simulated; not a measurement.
{"formula": "Cd2ZnTe3", "space_group": "Cc", "property": "point defect", "of": {"defect": "interstitial H"}, "method": {"name": "DD-RSH-CAM supercell at one k-point, with the atoms held where r²SCAN+rVV10 left them after a search in PBEsol, and corrected for its size", "program": "VASP 6.6.1, with our DFT code for the band gap and the permittivities, and pydefect 0.10.1 for the correction", "known_error": "Hydrogen's levels were 0.13 eV from measured ones on average in eight semiconductors."}, "notes": ["Charges from +1 to −1 were calculated, in a supercell of 48 atoms whose images lie 11.9 Å apart. There, at one mean-value k-point, away from Γ, VASP relaxed eleven defect structures with PBEsol, and then, with r²SCAN+rVV10, the best at each charge that the defect held. A relaxation stops, often at its first step in the second functional, once it is predicted to gain under 4 meV more in the first or 8 meV in the second, and that gain is counted. One that runs out of steps may have up to 50 meV left. The size correction (after Kumagai and Oba) uses a static permittivity of 10.5 to 10.6 by axis.", "VASP then ran DD-RSH-CAM on four of the defect's structures and on the perfect cell, with the atoms held. Those are the states that were stable in r²SCAN or might become so, and the hybrid hasn't tested any other charge. The valence-band top is the perfect cell's highest level, moved by r²SCAN's step from its k-point to the true top, and the gap of 2.2 eV is DD-RSH-CAM's by our DFT code. These values leave out spin–orbit coupling, which narrows the ground state's gap by 0.26 eV. DD-RSH-CAM's share of exact exchange falls from 100% at short range to 13% at long range, which is the inverse of the crystal's electronic permittivity, and is half way between at 0.4 Å.", "Only its likeliest places were calculated, so a lower one may have been missed. Only the nearest neighbours are listed, so longer bonds may be left out.", "The remaining notes are on the crystal's structure and ground state.", "The gap in r²SCAN+rVV10 is typically 20 to 30% too narrow, by our tests.", "With spin–orbit coupling a gap in r²SCAN+rVV10 is usually too narrow, so it needn't be nearer the real one than the gap without."], "values": {"host_band_gap_eV": 2.18, "stable_charges": [1, -1], "transition_levels": [{"charges": "+1/-1", "above_valence_band_eV": 1.3, "below_conduction_band_eV": 0.89}]}, "structure": {"cell": {"a": 7.791, "b": 13.542, "c": 7.771, "beta": 109.16}, "sites": [["Cd", "4a", 0, 0.0845, 0], ["Cd", "4a", 0.0022, 0.2542, 0.4994], ["Zn", "4a", 0.0006, 0.4203, 0.9987], ["Te", "4a", 0.1166, 0.4253, 0.3602], ["Te", "4a", 0.1208, 0.2601, 0.8823], ["Te", "4a", 0.1423, 0.0843, 0.3832]], "relaxed_in": "r²SCAN+rVV10", "starting_structure": "a calculated one from the Alexandria database"}, "ground_state": {"method": "r²SCAN+rVV10", "program": "our DFT code", "energy_above_hull_meV_per_atom": 4, "magnetic_order": "none"}, "notes_on_the_results": {"notes": ["As the Fermi level rises through the gap, the defect's charge goes from +1 to −1. (+1/−1) lies 1.30 eV above the valence-band top and 0.89 eV below the conduction-band bottom. It takes more than one electron at once (negative U), and there the charge 0 lies 0.63 eV higher.", "Counting from the valence-band top, the study from r²SCAN+rVV10's energies, in HSE06's gap of 1.8 eV, has (+1/−1) at 0.99 eV. That puts (+1/−1) 0.77 eV below HSE06's conduction-band bottom.", "At a charge of +1, it has 1 Te at 1.71 Å and 1 Zn at 1.99 Å. At a charge of −1, it has 1 Zn at 1.62 Å, and one Zn atom has moved 1.3 Å towards it."]}, "run_times": {"this_property": ["Our DFT code, r²SCAN DFPT permittivity and Born charges with their ground state (12 atoms, 4×4×4 k-mesh, 6×6×6 k-mesh for the density and further k-points of its own for the field's response): 3.1 min on 16 vCPUs (AMD EPYC).", "Our DFT code, RPA@r²SCAN dielectric matrix at one q-point with its ground state (12 atoms, 1 k-point, 1,615 empty bands, 150 eV screening cutoff): 21 s on 16 vCPUs (AMD EPYC).", "Our DFT code, DD-RSH-CAM single point (12 atoms, 36 k-points): 4.3 min on 16 vCPUs (Intel Xeon).", "Our DFT code, r²SCAN single point, 2 runs (12 atoms): 16 s (3×3×3 k-mesh) and 49 s (108 k-points) on 4 vCPUs (AMD EPYC).", "Our DFT code, r²SCAN single point with band energies (12 atoms, 3×3×3 k-mesh, bands at 80 k-points): 20 s on 16 vCPUs (AMD EPYC).", "Our DFT code, r²SCAN single point with band energies, 2 runs (12 atoms): 19 s (3×3×3 k-mesh, bands at 5 k-points) and 30 s (60 k-points, bands at 4 k-points) on 4 vCPUs.", "Our DFT code, HSE06 single point (12 atoms, 36 k-points): 2.8 min on 16 vCPUs (AMD EPYC).", "Our DFT code, r²SCAN DFPT Γ-point phonons, permittivity and Born charges with their ground state (12 atoms, 4×4×4 k-mesh, 6×6×6 k-mesh for the density and further k-points of its own for the field's response): 3.5 min on 16 vCPUs (AMD EPYC).", "pydefect, finite-size charge corrections, 18 runs: 2 to 3 s each on 4 vCPUs (AMD EPYC), summing to 40 s.", "Its runs, timed or not, include those on the perfect crystal, and the semilocal search for the defect's structures."]}}